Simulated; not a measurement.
{"formula": "NaCaB5O6(OH)6·5H2O", "space_group": "P-1", "property": "the elastic constants, and the bulk, shear and Young's moduli, in a hybrid", "method": {"name": "small strains in a hybrid, starting from the crystal as relaxed in r²SCAN0", "program": "dft", "run_in": "r²SCAN0", "as_run": ["The DFT code strained the relaxed crystal in r²SCAN0. Its stresses are corrected for a coarse k-mesh by runs of r²SCAN."], "in_general": "The crystal is strained slightly along each independent direction, in the hybrid that relaxed it and its own magnetic order. Each cell's atoms are relaxed on a coarse k-mesh, and r²SCAN's change of stress on a fine one corrects for that, except in a magnetic or correlated insulator, or where a strain nearly closes r²SCAN's gap. The moduli are Hill's means at 0 K. The DFT code relaxes the crystal and each strained cell's atoms, and gives the stresses. Our own scripts combine them and fit the constants."}, "notes": ["The DFT code strained the relaxed crystal in r²SCAN0. Its stresses are corrected for a coarse k-mesh by runs of r²SCAN."], "structure": {"cell": {"a": 6.594, "b": 8.726, "c": 12.724, "alpha": 105.21, "beta": 90.41, "gamma": 108.97}, "sites": [["Na", "2i", 0.2454, 0.4744, 0.0011], ["Ca", "2i", 0.3038, 0.1414, 0.526], ["H", "2i", 0.0299, 0.7876, 0.5516], ["H", "2i", 0.0907, 0.5788, 0.8414], ["H", "2i", 0.0703, 0.0819, 0.7093], ["H", "2i", 0.0983, 0.1009, 0.9187], ["H", "2i", 0.1253, 0.1459, 0.1116], ["H", "2i", 0.1163, 0.3957, 0.3233], ["H", "2i", 0.1354, 0.8206, 0.8155], ["H", "2i", 0.189, 0.4319, 0.6314], ["H", "2i", 0.2985, 0.0736, 0.7295], ["H", "2i", 0.3348, 0.1894, 0.9717], ["H", "2i", 0.2863, 0.5799, 0.4768], ["H", "2i", 0.3228, 0.8022, 0.09], ["H", "2i", 0.3276, 0.7949, 0.9644], ["H", "2i", 0.4334, 0.5329, 0.6422], ["H", "2i", 0.3974, 0.3628, 0.8036], ["H", "2i", 0.4938, 0.4448, 0.1784], ["B", "2i", 0.1009, 0.6524, 0.228], ["B", "2i", 0.2177, 0.765, 0.4262], ["B", "2i", 0.2131, 0.1892, 0.2754], ["B", "2i", 0.3317, 0.9501, 0.2993], ["B", "2i", 0.428, 0.8236, 0.7699], ["O", "2i", 0.0025, 0.48, 0.8622], ["O", "2i", 0.0619, 0.113, 0.1742], ["O", "2i", 0.0732, 0.8408, 0.4936], ["O", "2i", 0.0903, 0.6287, 0.3294], ["O", "2i", 0.1526, 0.3169, 0.3531], ["O", "2i", 0.1881, 0.1896, 0.98], ["O", "2i", 0.2087, 0.8013, 0.2096], ["O", "2i", 0.2111, 0.0646, 0.3313], ["O", "2i", 0.2228, 0.1445, 0.7117], ["O", "2i", 0.2417, 0.7615, 0.8158], ["O", "2i", 0.3237, 0.4289, 0.6031], ["O", "2i", 0.3335, 0.7001, 0.4911], ["O", "2i", 0.3785, 0.8984, 0.3933], ["O", "2i", 0.3896, 0.7695, 0.0235], ["O", "2i", 0.432, 0.263, 0.2416], ["O", "2i", 0.4664, 0.9684, 0.742], ["O", "2i", 0.4827, 0.4662, 0.8569]], "relaxed_in": "r²SCAN0", "starting_structure": "a measured one from the Crystallography Open Database"}, "values": {"bulk_modulus_in_GPa": 39, "shear_modulus_in_GPa": 19, "Young's_modulus_in_GPa": 49}, "notes_on_the_results": {"notes": ["Elastic constants in GPa (atoms relaxed under strains of about 1%, x along a and y in the plane of a and b): C₁₁ = 82.2, C₁₂ = 18.4, C₁₃ = 19.9, C₂₂ = 82.8, C₂₃ = 24.6, C₃₃ = 67.5, C₄₄ = 18.8, C₅₅ = 14.4, C₆₆ = 13.1, C₁₄ = 1.4, C₁₅ = 0.6, C₁₆ = 2.6, C₂₄ = −5.0, C₂₅ = 1.3, C₂₆ = 6.3, C₃₄ = 0.0, C₃₅ = −0.2, C₃₆ = 4.2, C₄₅ = 3.8, C₄₆ = 1.9, C₅₆ = −0.7.", "A polycrystal, by Hill's mean: bulk modulus 38.9 GPa, shear modulus 18.9 GPa, Young's modulus 48.9 GPa, Poisson's ratio 0.29.", "Held at r²SCAN0's lattice and not its own, and with its atoms relaxed, r²SCAN gives a bulk modulus of 41.3 GPa and a shear modulus of 18.9 GPa."]}, "run_times": {"this_calculation": ["r²SCAN relaxation in a fixed cell for the elastic constants, 13 runs (80 atoms, 30 k-points): from 49 s (7 steps) to 97 s (8 steps) on 16 vCPUs, summing to 16 min.", "r²SCAN0 relaxation in a fixed cell for the elastic constants, 12 runs (80 atoms, 4 k-points): from 27 s (4 steps) to 46 s (5 steps) on 16 vCPUs, summing to 6.9 min.", "r²SCAN single point for the elastic constants, 12 runs (80 atoms, 4 k-points): 10 to 14 s each on 4 vCPUs (AMD EPYC), summing to 2.5 min.", "r²SCAN single point for the elastic constants, 12 runs (80 atoms, 30 k-points): 11 to 30 s each on 16 vCPUs, summing to 2.8 min.", "Together these used 7.1 vCPU-hours."]}}